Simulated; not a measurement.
{"formula": "Pd3Bi", "space_group": "Pmma", "property": "Bader charges", "method": {"name": "r²SCAN, with Bader's analysis of the density", "program": "our DFT code", "known_error": "In our tests on over 100 crystals, our DFT code's and VASP's mean charges of an element differed by 0.01 e in the median, and by about 0.3 e at most, in perchlorates, where our DFT code's match a calculation with all the electrons."}, "notes": ["A Bader charge is not an oxidation state: in a salt it's usually smaller, and in an alloy it also counts how the atoms share the space.", "Our own script averages the atoms' charges, and gives any maximum of the density on a bond between two like atoms of a non-metal or metalloid to those atoms.", "Electrons between the atoms, as in an electride, count as an atom's unless the density has a maximum there.", "The values leave out spin–orbit coupling."], "values": {"mean_charges_e": {"Pd": -0.21, "Bi": 0.63}, "mean_basin_volumes_Å3": {"Pd": 16.7, "Bi": 19.1}}, "structure": {"cell": {"a": 9.483, "b": 5.802, "c": 5.023}, "sites": [["Pd", "2a", 0, 0, 0], ["Pd", "2f", 0.25, 0.5, 0.356], ["Pd", "4h", 0, 0.2495, 0.5], ["Pd", "4k", 0.25, 0.2497, 0.843], ["Bi", "2b", 0, 0.5, 0], ["Bi", "2e", 0.25, 0, 0.3537]], "relaxed_in": "r²SCAN", "starting_structure": "a calculated one from the Materials Project"}, "ground_state": {"method": "r²SCAN", "program": "our DFT code", "energy_above_hull_meV_per_atom": 0, "magnetic_order": "none"}, "run_times": {"this_property": ["Our DFT code, r²SCAN single point with Bader charges (16 atoms, 336 k-points): 16 s on 16 vCPUs (AMD EPYC)."]}}